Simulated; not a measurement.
{"formula": "ErHCl", "space_group": "R-3m", "property": "phonon spectrum", "method": {"name": "harmonic phonons by finite displacements in r²SCAN+rVV10", "program": "Our DFT code for the forces and phonopy 4.13 for the interpolation, with our own scripts for the force constants and sums", "known_error": "In our tests on crystals that r²SCAN makes metals without moments, the entropy at 298 K was typically 2% from the measured one and at worst 13% too low (13 crystals), the highest optical frequency at Γ, without any longitudinal shift, typically 4% and at worst 14% (14), and the zone's boundary wasn't tested."}, "notes": ["The force constants are from frozen waves at 8 distinct wavevectors, on a superlattice that is at least 14 Å across. The softest waves were calculated again with more k-points.", "The electrons are smeared by 0.15 eV, which weakens any anomaly that comes from the Fermi surface.", "The sums over the modes are given whether or not the crystal survives to each temperature, and leave out anharmonicity, thermal expansion and the electrons' part.", "The sums also lack the part of the 4f electrons that are held in the core.", "The k-points can move a metal's low modes far: in our tests a denser mesh raised one by half in one metal, and made a large imaginary one real in another.", "An instability that the Fermi surface causes between the calculated wavevectors could be missed, as could a weak one to a uniform strain.", "The Debye temperature is that of a Debye spectrum with the same mean frequency, and can lie far from the usual one, which rests on the sound waves.", "The dispersion's lines are in the reciprocal axes of the conventional cell, and run from Γ up to the wave that doubles the primitive cell. A point with * is interpolated, which is least sure for the lowest branches, and can make a real mode imaginary.", "Wavevectors q are in the reciprocal axes of the conventional cell.", "Our tests of these vibrations against measurement had no crystal with a partly filled 4f shell in the core.", "The remaining notes are on the crystal's structure and ground state.", "Er is calculated as trivalent, with its 4f electrons held in the core, so their moment and levels are left out. Its PAW file is pslibrary's, regenerated with an added f projector that was set by agreement with VASP."], "values": {"has_imaginary_modes": false, "highest_frequency_cm-1": 1172, "optical_frequencies_at_gamma_cm-1": [67, 67, 123, 184, 184, 188, 188, 245, 267, 1105, 1105, 1140, 1140, 1140, 1161], "frequencies_at_zone_boundary_cm-1": {"q = (0, 0, 3/2)": [16, 16, 31, 64, 64, 115, 185, 185, 188, 188, 252, 267, 1106, 1106, 1137, 1140, 1140, 1171], "q = (0, 1/2, 1)": [85, 87, 109, 111, 140, 154, 184, 191, 210, 215, 231, 241, 1109, 1115, 1117, 1126, 1139, 1146], "q = (1/2, 0, 1/2)": [86, 88, 109, 110, 139, 154, 187, 189, 211, 215, 233, 239, 1109, 1115, 1117, 1126, 1138, 1146]}, "dispersion_cm-1": {"(ζ, 0, 0)": {"ζ = 0": [0, 0, 0, 67, 67, 123, 184, 184, 188, 188, 245, 267, 1105, 1105, 1140, 1140, 1140, 1161], "ζ = 3/8*": [75, 80, 103, 110, 132, 144, 187, 189, 207, 215, 235, 242, 1108, 1112, 1127, 1129, 1133, 1155], "ζ = 3/4": [49, 58, 90, 94, 118, 122, 184, 191, 199, 208, 236, 254, 1106, 1116, 1126, 1134, 1137, 1167], "ζ = 9/8*": [30, 34, 54, 72, 86, 117, 185, 188, 190, 195, 246, 263, 1105, 1111, 1133, 1138, 1138, 1170], "ζ = 3/2": [85, 87, 109, 111, 140, 154, 184, 191, 210, 215, 231, 241, 1109, 1115, 1117, 1126, 1139, 1146]}, "(ζ, ζ, 0)": {"ζ = 0": [0, 0, 0, 67, 67, 123, 184, 184, 188, 188, 245, 267, 1105, 1105, 1140, 1140, 1140, 1161], "ζ = 1/6*": [52, 76, 90, 109, 121, 124, 188, 190, 204, 208, 236, 248, 1107, 1120, 1121, 1132, 1138, 1163], "ζ = 1/4": [78, 102, 105, 121, 137, 142, 194, 194, 208, 210, 230, 238, 1111, 1116, 1117, 1122, 1139, 1154], "ζ = 1/3*": [96, 97, 119, 136, 136, 138, 199, 199, 207, 210, 230, 233, 1112, 1113, 1117, 1117, 1145, 1145], "ζ = 1/2": [85, 87, 109, 111, 140, 154, 184, 191, 210, 215, 231, 241, 1109, 1115, 1117, 1126, 1139, 1146]}, "(0, 0, ζ)": {"ζ = 0": [0, 0, 0, 67, 67, 123, 184, 184, 188, 188, 245, 267, 1105, 1105, 1140, 1140, 1140, 1161], "ζ = 3/8*": [6, 6, 11, 67, 67, 122, 184, 184, 188, 188, 246, 267, 1105, 1105, 1139, 1140, 1140, 1162], "ζ = 3/4*": [11, 11, 21, 66, 66, 119, 184, 184, 188, 188, 248, 267, 1106, 1106, 1138, 1140, 1140, 1166], "ζ = 9/8*": [15, 15, 28, 65, 65, 116, 184, 184, 188, 188, 251, 267, 1106, 1106, 1137, 1140, 1140, 1169], "ζ = 3/2": [16, 16, 31, 64, 64, 115, 185, 185, 188, 188, 252, 267, 1106, 1106, 1137, 1140, 1140, 1171]}}, "density_of_states": {"bin_width_cm-1": 100, "percent_of_modes": [15, 31, 20, 0, 0, 0, 0, 0, 0, 0, 0, 33]}, "mean_frequency_cm-1": 480, "mean_frequency_by_element_cm-1": {"Er": 118, "H": 1126, "Cl": 197}, "debye_temperature_of_the_mean_frequency_K": 922, "widest_gap_cm-1": 838, "branch_groups": [{"branches": 6, "range_cm-1": [0, 154], "kinetic_energy_percent": {"Er": 86, "Cl": 14}}, {"branches": 4, "range_cm-1": [184, 216], "kinetic_energy_percent": {"Cl": 86, "Er": 14}}, {"branches": 2, "range_cm-1": [229, 267], "kinetic_energy_percent": {"Cl": 86, "Er": 14}}, {"branches": 6, "range_cm-1": [1105, 1172], "kinetic_energy_percent": {"H": 100}}], "zero_point_energy_meV_per_atom": 89.3, "vibrational_free_energy_meV_per_atom": {"50 K": 89, "100 K": 86, "200 K": 73, "298 K": 52, "600 K": -45, "1000 K": -223}, "vibrational_entropy_J_per_K_mol_atoms": {"50 K": 2.6, "100 K": 8.2, "200 K": 17.3, "298 K": 23.7, "600 K": 36.9, "1000 K": 48.3}, "isochoric_heat_capacity_J_per_K_mol_atoms": {"50 K": 5.1, "100 K": 11.0, "200 K": 15.0, "298 K": 16.8, "600 K": 21.1, "1000 K": 23.3}, "isochoric_specific_heat_at_298_K_J_per_g_K": 0.248, "mean_on_site_force_constant_N_per_m": {"Er": 180, "H": 75, "Cl": 86}, "rms_displacement_along_one_axis_at_298_K_Å": {"Er": 0.086, "H": 0.142, "Cl": 0.102}, "rms_displacement_along_one_axis_at_0_K_Å": {"Er": 0.033, "H": 0.124, "Cl": 0.052}, "rms_displacement_by_axis_at_298_K_Å": {"Er": {"c": 0.097, "perpendicular to c": 0.08}, "H": {"c": 0.149, "perpendicular to c": 0.138}, "Cl": {"c": 0.1, "perpendicular to c": 0.103}}}, "structure": {"cell": {"a": 3.676, "c": 26.955}, "sites": [["Er", "6c", 0, 0, 0.1172], ["H", "6c", 0, 0, 0.1971], ["Cl", "6c", 0, 0, 0.3885]], "relaxed_in": "r²SCAN+rVV10", "starting_structure": "a measured one from the Crystallography Open Database"}, "ground_state": {"method": "r²SCAN+rVV10", "program": "our DFT code", "energy_above_hull_meV_per_atom": 0, "magnetic_order_without_4f_moments": "none"}, "notes_on_the_results": {"notes": ["The zone's boundary is listed only where a wave doubles the cell. The softest mode there has 83% of its kinetic energy on Er and 16% on Cl, and moves the atoms mostly perpendicular to c."]}, "run_times": {"this_property": ["Our DFT code, r²SCAN+rVV10 single point (6 atoms, 1,024 k-points): 25 s on 4 vCPUs (Intel Xeon).", "Our DFT code, r²SCAN+rVV10 single point, 47 runs: from 12 s (6 atoms, 1,024 k-points) to 3.7 min (24 atoms, 256 k-points) on 16 vCPUs, summing to 62 min.", "phonopy, phonon spectrum and thermal properties from given force constants (6 atoms): 2 s on 4 vCPUs (AMD EPYC).", "phonopy, phonon density of states from given force constants (6 atoms): 2 s on 4 vCPUs (AMD EPYC).", "phonopy, phonon dispersion from given force constants (6 atoms): 1 s on 4 vCPUs (AMD EPYC).", "Together these used 16 vCPU-hours."]}}